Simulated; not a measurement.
{"formula": "EuSe", "space_group": "Fm-3m", "property": "relaxed structure and ground state", "method": {"name": "PBEsol", "program": "dft", "in_general": "The crystal is relaxed with density functional theory in a plane-wave PAW code, using PBEsol, a GGA functional, with spin. DFT starts from a learned potential's guess (PET-MAD or PET-OMat) where that lies near the starting structure, and from the starting structure too where the guess goes far. A few collinear magnetic orders are tried wherever a moment survives, and the relaxation keeps the starting symmetry unless such an order lowers it. All this is at 0 K, for perfectly ordered crystals, without zero-point energy, spin–orbit coupling, a Hubbard U or long-range dispersion forces.", "caveats": ["PBEsol puts Eu's filled 4f levels too high, which narrows the gap of a compound of divalent Eu or closes it, and its volume can be 10% too small.", "The ground state's runs didn't search the filling of the open d or f shell, so a state of lower energy, perhaps with a gap, may have been missed."]}, "notes": ["PBEsol puts Eu's filled 4f levels too high, which narrows the gap of a compound of divalent Eu or closes it, and its volume can be 10% too small."], "caution": "Some of these results are doubtful; see the notes after them.", "values": {"volume_Å3_per_atom": 26.65, "density_g_per_cm3": 7.2, "formation_energy_eV_per_atom": -2.086, "band_gap_eV": 0.0, "magnetic_order": "ferromagnetic", "net_spin_moment_μB_per_formula_unit": 6.95, "largest_atomic_spin_moment_μB": 6.73}, "structure": {"cell": {"a": 5.974}, "sites": [["Eu", "4a", 0, 0, 0], ["Se", "4b", 0.5, 0.5, 0.5]], "relaxed_in": "PBEsol", "starting_structure": "a measured one from the Crystallography Open Database", "before_relaxation": {"space_group": "Fm-3m", "cell": {"a": 6.191}, "sites": [["Eu", "4a", 0, 0, 0], ["Se", "4b", 0.5, 0.5, 0.5]]}}, "measured": ["Measured at an unlisted temperature: a = 6.191 Å (Wyckoff, Crystal Structures, volume 1, 1963; COD 9008634). The relaxed volume is 10.2% smaller."], "notes_on_the_results": {"notes": ["Relaxed EuSe: space group Fm-3m, 2 atoms in the primitive cell, 26.65 Å³ per atom, 7.20 g/cm³", "Neighbours: Eu has 6 Se at 2.99 Å [EuSe₆ octahedron]. Se has 6 Eu at 2.99 Å.", "Formation energy: −2.086 eV per atom, from bcc Eu (space group Im-3m, antiferromagnetic in PBEsol) and trigonal Se (space group P3_121).", "Magnetism: ferromagnetic, with a net moment of 6.95 μB per formula unit (μ₀M = 1.521 T). The pairs that Se bridges at over 140° are Eu–Se–Eu at 5.97 Å (180°). The moments within atomic spheres, whose radii are about 0.4 of each atom's shortest bond and so grow with it, are Eu 6.73, Se −0.06 μB.", "This is the lowest state found from five collinear starts. On the structure relaxed from parallel spins, rougher runs with fewer k-points give the states these energies in meV per Eu, by the share of Eu–Eu pairs that are opposed: parallel, 0; 1/4 at 4.23 Å and half at 5.98 Å, +10.8; 2/3 at 4.23 Å and none at 5.98 Å, +22; half at 4.23 Å and all at 5.98 Å, +27. With each relaxed and with the full k-points, the best other state of short period lies 22 meV per Eu higher. An order that turns over less often, as with two layers up and two down, or unevenly, as with one spin in four, lies closer to parallel spins, at +11.4 meV per Eu with the full k-points, but isn't counted as the best other state. The list leaves out further states, from +30 up.", "Band gap (PBEsol): none, as the valence and conduction bands overlap, by at least 0.50 eV. The density of states at the Fermi level, averaged over about 0.1 eV, is 0.52 per eV per atom. Its spin polarisation is 79%, in favour of the majority spin. But PBEsol puts europium's filled 4f states too high, which often closes a gap, and makes what is said of the two spins unreliable. The electrons here nearly fill whole bands, so the real crystal may well be a semiconductor."], "on_the_method": {"caveats": ["The density of states at the Fermi level, averaged over about 0.1 eV, is 0.52 per eV per atom. Its spin polarisation is 79%, in favour of the majority spin. But PBEsol puts europium's filled 4f states too high, which often closes a gap, and makes what is said of the two spins unreliable."]}}, "run_times": {"this_calculation": ["PBEsol single point, 6 runs (spin-polarised): from 1 s (2 atoms, 6×6×6 k-mesh) to 38 s (8 atoms, 256 k-points, light settings) on 4 vCPUs (Intel Xeon), summing to 83 s.", "PBEsol single point (8 atoms, 1,024 k-points, spin-polarised): 14 s on 16 vCPUs (Intel Xeon).", "PBEsol relaxation, 2 runs (2 atoms, spin-polarised): 15 s (12×12×12 k-mesh, 5 steps) and 26 s (16×16×16 k-mesh, 4 steps) on 4 vCPUs (Intel Xeon).", "PBEsol relaxation (4 atoms, 2,048 k-points, spin-polarised, 4 steps): 32 s on 16 vCPUs (Intel Xeon).", "PBEsol single point with band energies (2 atoms, 16×16×16 k-mesh, bands at 145 k-points, spin-polarised): 10 s on 4 vCPUs (Intel Xeon).", "Together these used 21 vCPU-minutes."]}}